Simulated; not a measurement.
{"formula": "Mg2GeS4", "space_group": "Pnma", "property": "point defect", "of": {"defect": "Mg vacancy", "site": ["Mg", "4c", 0.2307, 0.25, 0.4957]}, "method": {"name": "r²SCAN supercell at one k-point, searched from several starting structures in PBEsol, corrected for its size, and set against HSE06's band edges", "program": "VASP 6.6.1, with our DFT code for the band edges and the permittivity, and pydefect 0.10.1 for the correction", "known_error": "This sort of defect wasn't checked systematically, but donors' levels deeper than 0.1 eV were 0.4 eV from measured ones on average, and anion vacancies' 0.6 eV, and localised holes were up to 0.8 eV too deep; formation energies were 0.5 eV off for Schottky and Frenkel pairs, nearly all in halides, and a like calculation of neutral oxygen vacancies was 0.8 eV off."}, "notes": ["At a charge of 0 or above, the vacancy's holes can bond the anions around it in many ways. So further starting structures brought those anions together, or moved one towards the empty site. The most promising new structures, if any, were also relaxed in r²SCAN, and count where it finds them clearly lower. A still lower one isn't ruled out.", "The remaining notes are on the crystal's structure and ground state.", "The gap in r²SCAN is typically 20 to 30% too narrow, by our tests."], "caution": "Some of these results are doubtful; see the notes after them.", "values": {"host_band_gap_eV": 3.5, "stable_charges": [2, 0, -1, -2], "further_charges_may_be_stable": true, "transition_levels": [{"charges": "+2/0", "above_valence_band_eV": 0.71, "below_conduction_band_eV": 2.78}, {"charges": "0/-1", "above_valence_band_eV": 1.27, "below_conduction_band_eV": 2.22}, {"charges": "-1/-2", "above_valence_band_eV": 1.34, "below_conduction_band_eV": 2.15, "kind": "hole localised at the defect"}], "formation_energy_with_fermi_level_at_valence_band_top_eV": {"+2": 0.8, "0": 2.23, "-1": 3.5, "-2": 4.84}, "formation_energy_with_fermi_level_in_mid_gap_eV": 1.34, "growth_for_these_energies": {"favours_the_defect": "most", "chemical_potentials_from_elements_at_0_K_eV": {"Mg": -3.49}, "in_equilibrium_with": ["elemental S", "solid GeS₂ from the Materials Project"]}, "opposite_growth": {"chemical_potentials_from_elements_at_0_K_eV": {"Mg": -2.62}, "in_equilibrium_with": ["elemental Ge", "solid MgS from the Materials Project"], "adds_to_formation_energy_eV": 0.87}, "unpaired_electrons": {"+2": 0, "0": 0, "-1": 1, "-2": 0}, "capture_of_a_carrier": {"charge_before": -1, "captures": "electron", "zero_phonon_line_eV": 2.15, "relaxation_energy_eV": 0.5, "mean_phonon_energy_meV": 34, "huang_rhys_factor": 14.5, "classical_barrier_to_nonradiative_capture_eV": 1.38, "emission_peak_if_radiative_eV": 1.65, "emission_width_at_300_K_eV": 0.4}}, "structure": {"cell": {"a": 12.83, "b": 7.463, "c": 6.024}, "sites": [["Mg", "4a", 0, 0, 0], ["Mg", "4c", 0.2307, 0.25, 0.4957], ["Ge", "4c", 0.4107, 0.25, 0.913], ["S", "4c", 0.0685, 0.25, 0.744], ["S", "4c", 0.4075, 0.25, 0.2763], ["S", "8d", 0.167, 0.5179, 0.2492]], "relaxed_in": "r²SCAN", "starting_structure": "a calculated one from the Materials Project"}, "ground_state": {"method": "r²SCAN", "program": "our DFT code", "energy_above_hull_meV_per_atom": 0, "magnetic_order": "none"}, "notes_on_the_results": {"notes": ["Charges from +4 to −2 were calculated, in a supercell of 56 atoms whose images lie 9.6 Å apart. There, at one mean-value k-point, away from Γ, VASP relaxed 57 defect structures with PBEsol, and then, with r²SCAN, the best at each charge that the defect held. A relaxation stops, often at its first step in the second functional, once it is predicted to gain under 4 meV more in the first or 8 meV in the second, and that gain is counted. One that runs out of steps may have up to 50 meV left. The size correction (after Kumagai and Oba) uses a static permittivity of 8.8 to 10.0 by axis. Of two sites it is on the one that is lowest at a charge of −2, by 0.23 eV in PBEsol. Its other charges were started only there, and on another site its levels may differ.", "Aligned by the mean electrostatic potential, HSE06's valence-band top lies 0.46 eV below r²SCAN's, and its conduction-band bottom 0.24 eV above r²SCAN's, whose gap is 2.80 eV with the supercell's settings. Unless it is said below, a deep level stays put while those edges move, so its depth changes by that edge's shift.", "The level (+2/0) is where those two charges cross, but the charge +1 may be stable between them, since its electron might trap itself in so polar a crystal, and no distortion that would trap it was calculated. The charge of 0 may not be stable at all, since the state at a charge of +1 may lie lower. At the level (−1/−2) the hole is localised on a single S (one with 1 Ge and 2 Mg neighbours). Its energy is taken from the orbital that it empties, in the distorted cell with that orbital filled, since r²SCAN would spread it out, and moves with the valence-band top from r²SCAN to HSE06.", "At a charge of −2, its 6 nearest S (at first 2.56 to 2.66 Å away) move about 0.05 Å outwards. At a charge of 0, its 6 nearest S (at first 2.56 to 2.66 Å away) move by up to 0.2 Å outwards and 0.6 Å inwards, and two S have formed a bond of 2.06 Å. At a charge of +2, one S atom nearby moves 2.3 Å, into the empty site, and then has 2 S at 2.04 to 2.12 Å. At a charge of −1 the defect has the localised hole. 72% of its orbital is on one S. The S's bond to Ge, of 2.21 Å, lengthens by 0.10 Å, and its 2 bonds to Mg, of 2.55 Å, lengthen by between 0.09 and 0.16 Å.", "At a charge of −1 the defect can capture an electron from the conduction-band bottom, which frees 2.15 eV. The atoms then move, by 2.4 amu^½ Å in mass-weighted distance, and give 0.50 eV to phonons, so the emission peaks at 1.65 eV. Of that relaxation, 0.14 eV is the correction for the cell's size, mostly for the ions' polarisation beyond it. The motion and its forces are only those within the cell. By the forces that set off that motion, the phonons' mean energy is 34 meV, and so the Huang–Rhys factor is 15. That makes the band 0.31 eV wide at half its height in the cold, and 0.40 eV at 300 K. The two states' parabolas cross 1.4 eV up, which is the classical barrier to capture without light. Any error in HSE06's gap passes into these energies. Stiff modes rule the phonons' mean energy, so the Huang–Rhys factor is a lower bound. The electron is taken from its band's edge, though by this method it first traps itself in this crystal, by perhaps 0.16 eV, which would lower the zero-phonon line by as much. In our tests in GaN, this method's emission peaks were 0.15 to 0.9 eV too low.", "These further numbers aren't settled. States at a charge of +3 and +1 aren't counted, since this method can't put a further, loosely held hole on the same footing as the trapped first one. If they are counted, then by r²SCAN's own states, at +4, +3, +2, +1, 0, −1 and −2, without the trapped one, (+3/+2) lies 0.03 eV above the valence-band top, and the metastable (+2/+1) lies 0.81 eV above the valence-band top.", "With the Fermi level at the valence-band top, Ge on Mg's site and a distant vacancy of Ge together cost 2.4 eV less, so there this vacancy may turn into such a pair.", "With the Fermi level less than 1.08 eV below the conduction-band bottom its energy is below zero, so it would form until it had pushed the Fermi level back.", "The charge −1 is stable by only 0.04 eV, which is within this method's error, so it may not be stable at all. Only the nearest neighbours are listed, so longer bonds may be left out. HSE06 often makes so wide a gap too narrow, by a few tenths of an eV or, in the widest, by over 2 eV, so levels may lie further from one edge or both than is given, and one just inside the true gap may be missed. The edges' error also passes into the formation energies of charged states, and of those with a shallow or localised carrier."]}, "run_times": {"this_property": ["Our DFT code, r²SCAN single point (28 atoms, 18 k-points): 12 s on 4 vCPUs (AMD EPYC).", "Our DFT code, HSE06 single point with band energies (28 atoms, 18 k-points, bands at 1 k-point): 98 s on 32 vCPUs (AMD EPYC).", "Our DFT code, r²SCAN single point with band energies (28 atoms, 32 k-points, bands at 4 k-points): 22 s on 4 vCPUs (AMD EPYC).", "Our DFT code, r²SCAN DFPT Γ-point phonons, permittivity and Born charges with their ground state (28 atoms, 36 k-points, further k-points of its own for the field's response): 2.9 min on 16 vCPUs (AMD EPYC).", "pydefect, finite-size charge corrections, 58 runs: 2 to 6 s each on 4 vCPUs, summing to 2.8 min.", "Its runs, timed or not, include those on the perfect crystal, and any on an element, but not those behind its hull of competing phases."]}}